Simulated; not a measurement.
{"what": "Modifying a surface, as before an etch: N replaced by 3 F, on bare HfN(100)", "coverage": "4 exchanges in the cell, which is 4.9 per nm², or 1/2 for each (1×1) cell of the unreconstructed face", "series": "The coverage changes, through 1, 2, 4, 6 and 8 in the cell.", "method": "Plane-wave PAW DFT in our DFT code, with a smooth cutoff centred on 570 eV, a shifted 4×4 mesh, a dipole correction, and Gaussian smearing of 0.2 eV, extrapolated to zero. Slabs and gases were relaxed in r²SCAN+rVV10. RPBE and rev-vdW-DF2 are single points on the r²SCAN+rVV10 structures and lattice, and of those only rev-vdW-DF2 has dispersion. The cell keeps the untreated lattice, so a modified layer can be strained. Energies have no zero-point, thermal or spin–orbit terms, and none is a barrier. Each slab's energy had a search for lower electronic states, spin-polarised ones included. Each gas is the lowest of a few shapes, in each functional's own lowest spin, which needn't be the measured ground state.", "starting_surface": "Hf₃₂N₃₂, over 81.5 Å². The slab was cut from the bulk crystal, with 4 atomic layers. The lowest 2 are held at the bulk's places.", "search": "Basin hopping with short anneals, on the learned potentials PET-MAD-XS and PET-MAD-S (1.6), which have no spin, tried 15,915 structures, with the added atoms on the surface, in its bonds and beneath it. From the lowest, 200 more were tried on another learned potential. The lowest structures on like materials and with other added elements were also tried here, first on a learned potential. The surface's own atoms could move, but none was added or lost beyond the exchange, which fixes only the net composition. A structure didn't count if a molecule had come off, if two like added atoms had bonded, if one lay among the held atoms, or if it stood over 6 Å above the starting top. DFT calculated 20 of them and relaxed 12, with PET-MAD-S choosing the optimiser's steps. DFT ranked them without spin, apart from the few that had a search for lower states, and then tried 18 of the others again with spin. The lowest in this cell needn't be the real surface's form, nor one that it can reach.", "known_errors": "This surface's values haven't been checked against measurements. On elemental metals, r²SCAN+rVV10 overbound 14 measured adatoms by a mean 12% of their bonds (0.41 eV), and RPBE erred by 5%. Against nine measured enthalpies of reactions among main-group gases, the bare electronic energies were off by a mean 2% (0.16 eV) in r²SCAN+rVV10, 8% in RPBE, 5% in rev-vdW-DF2 and 2% in HSE06. Against four of tungsten's fluorides, which also lack spin–orbit coupling, r²SCAN+rVV10 overbound by a mean 7% (0.9 eV). Removal energies haven't been checked against measurements, and aren't etch rates. They can jump by several eV between coverages, with how well the hole heals. Of about 1,600 whose remaining atoms another calculation also reached, a fifth were over 10% lower with the rest in its lowest known form. RPBE's removal energies can be far below the others'. In one test each on Si, TiN and HfO₂, relaxing the slabs in RPBE at its own volume raised them by 1, 5 and 19% (up to 0.65 eV), which closed under a fifth of that difference. A second search, twice as hard and from another seed, ended over 0.05 eV a cell above or below the first in 3 of 78 plain overlayers, and in 33 of 76 rebuilt layers. Those 33 differed by a median 3% of the mean reaction energy (0.04 eV), and four by over 10%. On the same structures and one k-point, VASP differed from our DFT code by a mean 0.7% in both 173 reaction energies (0.01 eV) and 100 removal energies (0.03 eV). Lower structures can still have been missed. A rebuilt layer's shift of levels depends on the structure that its search ended in, which all the methods share. In 76 such layers a second search moved it by a mean 22% (0.24 eV) in r²SCAN+rVV10, and by up to 2 eV, with a change of sign. It moved 78 plain overlayers' shifts by a mean 4%, and seven of those by 0.05 to 0.5 eV.", "doubts": ["Some of these results are doubtful; see the notes after them."], "lowest_structure_in_r²SCAN+rVV10": "Back bonds broken in the cell, besides those of the atoms that were exchanged: 2. Added atoms that lie beneath a neighbour: 2. Atoms other than H, N, O, S and halogens that lie over 1.2 Å from the starting places that they best match: 2 Hf (up to 1.9 Å; 2 lifted by over 1.5 Å, and at most 1.8).", "reaction_energies_eV (negative is downhill)": [{"reaction": "N(surface) + 3 HF(g) → 3 F(surface) + NH₃(g)", "mean_from_the_starting_surface": {"r²SCAN+rVV10": -4.28, "RPBE": -3.24, "rev-vdW-DF2": -3.62}, "methods_on_its_sign": "they agree", "mean_from_2_to_4_in_the_cell": {"r²SCAN+rVV10": -3.31, "RPBE": -2.27, "rev-vdW-DF2": -2.79}}, {"reaction": "N(surface) + 3/2 F₂(g) → 3 F(surface) + 1/2 N₂(g)", "mean_from_the_starting_surface": {"r²SCAN+rVV10": -11.72, "RPBE": -10.53, "rev-vdW-DF2": -10.91}, "methods_on_its_sign": "they agree"}], "taking_off_an_atom": {"about": "The energy to take one atom of the surface into the gas, alone or with ligands from within 5 Å. PET-MAD-S ranked up to 12 unlike atoms that have enough within that reach, mostly with only their own and the nearest others, and DFT relaxed what the easiest of those left behind. That had no further search, so each value is an upper bound on its reaction's energy in this cell. A lone atom was taken from a modified site. Bonds and moves are net changes, since a like atom can drop into the hole. Only these products were tried.", "from_this_surface": [{"leaves_as": "HfF(g)", "its_unpaired_electrons_in_r²SCAN+rVV10": 1, "energy_eV": {"r²SCAN+rVV10": 6.23, "RPBE": 4.55, "rev-vdW-DF2": 5.89}, "methods_on_the_sign": "they agree", "bonds_cut": {"Hf–N": 1, "Hf–F": 5}, "net_bonds_gained_by_the_rest": {"Hf–F": 3}, "its_ligands": "It had 1 of its 1 ligand already.", "atoms_tried": 9, "largest_move_of_the_rest_Å": 2.24, "doubts": ["Some of these results are doubtful; see the notes after them."], "notes_on_the_results": {"doubts": ["It's magnetic in r²SCAN+rVV10 (1.0 μB over all atoms) but hardly or not at all in RPBE, so that may be r²SCAN's known excess of magnetism."]}}, {"leaves_as": "HfF₄(g)", "its_unpaired_electrons_in_r²SCAN+rVV10": 0, "energy_eV": {"r²SCAN+rVV10": 2.95, "RPBE": -0.25, "rev-vdW-DF2": 2.2}, "methods_on_the_sign": "they disagree, though the two with dispersion agree", "bonds_cut": {"Hf–N": 2, "Hf–F": 7}, "net_bonds_gained_by_the_rest": {"Hf–N": 1, "Hf–F": -2}, "its_ligands": "It had 3 of its 4 ligands, but by the net change it left 1 of those behind, and took 2 from other atoms.", "atoms_tried": 9, "largest_move_of_the_rest_Å": 3.69, "doubts": ["Some of these results are doubtful; see the notes after them."], "notes_on_the_results": {"doubts": ["It's magnetic in r²SCAN+rVV10 (1.2 μB over all atoms) but hardly or not at all in RPBE, so that may be r²SCAN's known excess of magnetism."]}}, {"leaves_as": "NF₃(g)", "its_unpaired_electrons_in_r²SCAN+rVV10": 0, "energy_eV": {"r²SCAN+rVV10": 17.55, "RPBE": 14.7, "rev-vdW-DF2": 16.45}, "methods_on_the_sign": "they agree", "bonds_cut": {"Hf–N": 5, "Hf–F": 5}, "net_bonds_gained_by_the_rest": {"Hf–N": 1, "Hf–F": -1}, "its_ligands": "It had none of its 3 ligands, and took 3 from other atoms.", "atoms_tried": 4, "largest_move_of_the_rest_Å": 3.65, "doubts": ["Some of these results are doubtful; see the notes after them."], "notes_on_the_results": {"doubts": ["It's magnetic in r²SCAN+rVV10 (2.4 μB over all atoms) but hardly or not at all in rev-vdW-DF2, so that may be r²SCAN's known excess of magnetism."]}}], "from_the_starting_surface": [{"leaves_as": "Hf(g)", "its_unpaired_electrons_in_r²SCAN+rVV10": 2, "energy_eV": {"r²SCAN+rVV10": 8.68, "RPBE": 7.59, "rev-vdW-DF2": 8.72}, "methods_on_the_sign": "they agree", "bonds_cut": {"Hf–N": 5}, "atoms_tried": 1, "largest_move_of_the_rest_Å": 0.16}]}, "the_modified_layer": {"about": "All in r²SCAN+rVV10, as means over each group. For the surface's own atoms, two numbers are the values before and after the modification. Bonds are judged by distance. A back bond joins two of the starting surface's atoms, other than H and terminal groups, and counts as broken once it's 25% longer or another atom has gone into it. ICOHP (more negative for a stronger covalent bond, and not a bond energy) and the bond order ICOBI come from our DFT code's own, still provisional projection, and compare only between bonds of the same elements. Bader's charges are left out where their basins are in doubt. Löwdin's depend on the projection, and show only trends.", "added_atoms": [{"atoms": "7 F, bonded to 2 Hf", "height_over_those_Å": 0.93, "Bader_charge_e": -0.76, "Löwdin_charge_e": -0.43, "F–Hf": {"length_Å": 2.102, "range_Å": [2.03, 2.16], "ICOHP_eV": -4.17, "ICOBI": 0.42}}, {"atoms": "2 F, bonded to 1 Hf", "height_over_those_Å": 1.83, "Bader_charge_e": -0.66, "Löwdin_charge_e": -0.39, "F–Hf": {"length_Å": 1.877, "ICOHP_eV": -7.54, "ICOBI": 0.92}}, {"atoms": "1 F, bonded to 3 Hf", "height_over_those_Å": 0.55, "Bader_charge_e": -0.82, "Löwdin_charge_e": -0.43, "F–Hf": {"length_Å": 2.236, "range_Å": [2.15, 2.32], "ICOHP_eV": -2.76, "ICOBI": 0.25}}, {"atoms": "1 F, bonded to 3 Hf, with at least one of those over 0.6 Å above it", "height_over_those_Å": 0.12, "Bader_charge_e": -0.82, "Löwdin_charge_e": -0.46, "F–Hf": {"length_Å": 2.29, "range_Å": [2.2, 2.39], "ICOHP_eV": -2.52, "ICOBI": 0.25}}, {"atoms": "1 F, bonded to 2 Hf, with at least one of those over 0.6 Å above it", "height_over_those_Å": -0.03, "Bader_charge_e": -0.79, "Löwdin_charge_e": -0.44, "F–Hf": {"length_Å": 2.117, "range_Å": [2.02, 2.21], "ICOHP_eV": -4.02, "ICOBI": 0.41}}], "lowest_and_highest_added_atom_over_the_starting_top_Å": [-0.31, 3.46], "mean_distance_to_the_nearest_like_added_atom_Å": {"F": 2.48}, "the_surface's_atoms": [{"atoms": "4 Hf, bonded to 1 F of the added atoms", "rise_Å": 0.0, "Bader_charge_e": [1.99, 1.99], "change_of_Löwdin_charge_e": 0.07, "back_bonds_an_atom": {"before": 5.5, "kept": 4.5, "lost_in_the_exchange": 1.0}, "kept_back_bonds": {"to": "N", "length_Å": [2.246, 2.241], "ICOHP_eV": [-3.78, -3.87], "ICOBI": [0.504, 0.52]}}, {"atoms": "3 Hf, bonded to 2 F of the added atoms", "rise_Å": 0.05, "Bader_charge_e": [2.04, 1.96], "change_of_Löwdin_charge_e": 0.08, "back_bonds_an_atom": {"before": 5.0, "kept": 3.3, "lost_in_the_exchange": 1.7}, "kept_back_bonds": {"to": "N", "length_Å": [2.226, 2.207], "ICOHP_eV": [-4.13, -4.31], "ICOBI": [0.596, 0.603]}}, {"atoms": "1 Hf, bonded to 3 F of the added atoms", "rise_Å": 0.12, "Bader_charge_e": [2.04, 1.76], "change_of_Löwdin_charge_e": 0.15, "back_bonds_an_atom": {"before": 5.0, "kept": 2.0, "lost_in_the_exchange": 3.0}, "kept_back_bonds": {"to": "N", "length_Å": [2.202, 2.236], "ICOHP_eV": [-4.22, -3.92], "ICOBI": [0.618, 0.576]}}, {"atoms": "1 lifted Hf, bonded to 5 F of the added atoms", "rise_Å": 1.79, "Bader_charge_e": [2.04, 2.79], "change_of_Löwdin_charge_e": 0.87, "back_bonds_an_atom": {"before": 5.0, "kept": 1.0, "broken": 1.0, "lost_in_the_exchange": 3.0}, "kept_back_bonds": {"to": "N", "length_Å": [2.262, 2.246], "ICOHP_eV": [-3.99, -4.18], "ICOBI": [0.564, 0.61]}}, {"atoms": "1 lifted Hf, bonded to 6 F of the added atoms", "rise_Å": 1.68, "Bader_charge_e": [2.04, 2.81], "change_of_Löwdin_charge_e": 0.86, "back_bonds_an_atom": {"before": 5.0, "kept": 1.0, "broken": 1.0, "lost_in_the_exchange": 3.0}, "kept_back_bonds": {"to": "N", "length_Å": [2.263, 2.283], "ICOHP_eV": [-3.99, -3.76], "ICOBI": [0.564, 0.532]}}], "broken_back_bonds_in_the_cell": 2, "the_cell's_net_and_summed_absolute_moments_μB": {"after": [0.91, 0.9], "note": "0.8 of that last sum lies on the held atoms at the slab's back, and not in the modified layer."}}, "levels_eV": {"work_function_before_and_after": {"r²SCAN+rVV10": [2.45, 4.9], "RPBE": [2.22, 4.7], "rev-vdW-DF2": [2.84, 5.11]}, "its_change": {"r²SCAN+rVV10": 2.45, "RPBE": 2.48, "rev-vdW-DF2": 2.27}}, "other_structures": {"others_that_r²SCAN+rVV10_relaxed_to_within_0.01_to_0.2_eV_a_cell": 3, "some_with_other_sites_or_bonds (which needn't be the next lowest)": [{"r²SCAN+rVV10_energy_above_this_one_eV_a_cell": 0.7, "added_atoms": "8 F bonded to 2 Hf; 2 F bonded to 1 Hf; 2 F bonded to 3 Hf. Broken bonds of the surface's own: 0."}]}, "structure": {"about": "Relaxed in r²SCAN+rVV10, in Cartesian Å, and without its 32 deepest atoms.", "cell": [[9.03, 0.0, 0.0], [0.0, 9.03, 0.0], [0.0, 0.0, 26.0]], "added": ["F 4.40 7.91 12.30", "F 6.71 3.23 12.20", "F 5.61 1.02 10.93", "F 6.48 7.47 10.65", "F 4.73 3.71 10.63", "F 2.59 7.61 10.56", "F 8.62 3.66 10.54", "F 1.28 1.04 10.16", "F 7.91 1.23 10.13", "F 3.62 0.81 9.56", "F 5.38 2.33 8.66", "F 6.81 8.85 8.54"], "others": ["Hf 4.57 8.31 10.47", "Hf 6.67 2.82 10.37", "N 4.52 6.74 8.86", "N 6.76 4.53 8.86", "Hf 0.08 0.03 8.80", "N 0.00 6.81 8.80", "N 2.23 4.49 8.78", "Hf 6.81 6.63 8.75", "Hf 4.50 4.54 8.74", "Hf 2.24 6.68 8.74", "Hf 0.01 4.58 8.73", "Hf 2.19 2.28 8.71", "N 6.77 6.77 6.60", "N 8.97 9.01 6.59", "N 4.55 4.53 6.57", "N 2.27 6.75 6.54", "N 4.51 0.01 6.54", "N 0.01 4.52 6.53", "Hf 4.52 6.85 6.53", "Hf 4.57 2.20 6.53", "N 2.27 2.27 6.52", "Hf 2.27 0.02 6.52", "Hf 9.01 2.22 6.51", "Hf 9.02 6.80 6.51", "Hf 2.29 4.48 6.50", "Hf 6.78 4.43 6.49", "N 6.80 2.24 6.47", "Hf 6.72 0.06 6.40"]}, "notes_on_the_results": {"doubts": ["It's magnetic in r²SCAN+rVV10 (0.9 μB over all atoms) but hardly or not at all in RPBE, so that may be r²SCAN's known excess of magnetism."]}, "run_times": ["r²SCAN+rVV10 relaxation of the starting surface in our DFT code, with other functionals' single points (64 atoms): 7,246 s on 16 vCPUs (Intel Xeon).", "r²SCAN+rVV10 relaxations of a gas in our DFT code, with other functionals' single points, 8 runs (1 to 5 atoms): 56 to 2,175 s each on 8 vCPUs (AMD EPYC, AMD EPYC 9755, Intel Xeon).", "relaxations with the treatment undone, on the learned potential PET-MAD-S (1.6): 135 s on 32 vCPUs (AMD EPYC 9755).", "r²SCAN+rVV10 relaxations of the surfaces that products leave behind, in our DFT code, with other functionals' single points, 2 runs (63 to 68 atoms): 1,274 to 14,237 s each on 32 vCPUs (AMD EPYC, Intel Xeon 6975P-C).", "basin hopping on the learned potentials PET-MAD-XS and PET-MAD-S (1.6), 2 runs (72 atoms): 1,193 to 1,652 s each on 16 vCPUs (Intel Xeon).", "random changes to structures, with no calculation: 7 s on 4 vCPUs (Intel Xeon).", "relaxations with a learned potential, and not DFT, 2 runs (72 atoms): 2 to 9 s each on one shared H100.", "r²SCAN+rVV10 relaxations of a coverage's candidates in our DFT code, with other functionals' single points, 2 runs (72 atoms): 10,366 to 13,086 s each on 32 vCPUs (AMD EPYC 9755, Intel Xeon).", "a look for atoms to remove, on the learned potential PET-MAD-S (1.6): 38 s on 32 vCPUs (AMD EPYC 9755)."]}